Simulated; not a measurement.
{"formula": "Nb3InSn", "space_group": "P2_1/m", "property": "orbital make-up of the electronic states", "method": {"name": "r²SCAN, with Löwdin's projections of the states", "program": "our DFT code", "known_error": "In our tests on 61 crystals, our DFT code and VASP agreed within 0.05 eV on a centre and 1 point on a share nine times in ten, but another choice of orbitals often changes a share by 10 to 60% of itself, and typically moves a centre by 0.1 eV, or by 0.3 for an early metal's d and 0.7 for a metal's p."}, "notes": ["Our DFT code projects the states on free atoms' orbitals, made orthogonal by Löwdin's method, and our own script averages over energy, so counts and shares are approximate.", "A shell's centre is the mean energy of the middle 80% of its filled states, over all its element's atoms, and its marks are the means around their 10% and 90% points. Its count includes its share of the bonds, so a formally empty shell has one too.", "Energies are from the Fermi level, and states are counted down to −17 eV. A shell may have gaps between its marks, so its centre is a mean and needn't be a level. Weight in a distant band can pull a mark far out, and the centre too.", "Densities of states are of both spins, and are converged to about 5%, except beside narrow peaks and in dips. Those at the Fermi level are averaged over about 0.1 eV, so beside a steep edge they take in its tail.", "The rest of the states lies in shells that aren't named, such as most elements' outer s, or in no orbital, as between the atoms. Most metals' empty p shells aren't projected on, so their neighbours' counts and shares take in part of that weight.", "These states are calculated without spin–orbit coupling, which would split In 5p and Sn 5p."], "structure": {"cell": {"a": 7.164, "b": 3.651, "c": 7.419, "beta": 93.9}, "sites": [["Nb", "2e", 0.0298, 0.25, 0.1503], ["Nb", "2e", 0.254, 0.25, 0.7538], ["Nb", "2e", 0.4673, 0.25, 0.3499], ["In", "2e", 0.8431, 0.25, 0.5504], ["Sn", "2e", 0.6674, 0.25, 0.9396]], "relaxed_in": "r²SCAN", "starting_structure": "a calculated one from the Alexandria database"}, "values": {"filled_shells": {"Nb 4d": {"electrons_per_atom": 4.3, "centre_eV": -2.02, "lower_mark_eV": -4.7, "upper_mark_eV": -0.7}, "In 5s": {"electrons_per_atom": 1.0, "centre_eV": -6.38, "lower_mark_eV": -8.6, "upper_mark_eV": -2.6}, "In 5p": {"electrons_per_atom": 2.2, "centre_eV": -3.14, "lower_mark_eV": -7.0, "upper_mark_eV": -1.0}, "Sn 5s": {"electrons_per_atom": 1.2, "centre_eV": -8.26, "lower_mark_eV": -10.2, "upper_mark_eV": -3.9}, "Sn 5p": {"electrons_per_atom": 2.7, "centre_eV": -3.51, "lower_mark_eV": -6.5, "upper_mark_eV": -1.3}}, "states_at_the_fermi_level_per_eV_per_atom": 0.48, "mean_states_per_eV_per_atom_in_ranges_from_the_fermi_level": {"−1.5 to 0 eV": 0.79, "−0.3 to 0 eV": 0.38, "0 to 0.3 eV": 0.53, "0 to 1.5 eV": 0.65}, "shares_at_the_fermi_level_percent": {"Nb 4d": 84, "Sn 5p": 5, "In 5p": 5, "Sn 5s": 1, "In 5s": 1, "the rest": 5}, "states_at_the_fermi_level_per_eV_per_atom_of_its_element": {"Nb 4d": 0.67, "In 5s": 0.013, "In 5p": 0.12, "Sn 5s": 0.013, "Sn 5p": 0.13}}, "ground_state": {"method": "r²SCAN", "program": "our DFT code", "energy_above_hull_meV_per_atom": 70, "magnetic_order": "none"}, "notes_on_the_results": {"notes": ["Within 1.5 eV of the Fermi level the density of states, per eV and atom and averaged over about 0.1 eV, is highest (1.20) at −0.95 eV. Within 1.5 eV of the Fermi level it is lowest (0.31) at −0.35 eV."]}, "run_times": {"this_property": ["Our DFT code, r²SCAN single point with density of states (10 atoms, 250 k-points, 1,458-point k-mesh for the density of states): 55 s on 16 vCPUs (AMD EPYC)."]}}